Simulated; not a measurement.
{"formula": "SrCuInS3", "space_group": "P2_1/m", "property": "point defect", "of": {"defect": "Sr vacancy"}, "method": {"name": "HSE06 supercell at one k-point, with the atoms held where r²SCAN left them after a search in PBEsol, and corrected for its size", "program": "VASP 6.6.1, with our DFT code for the band gap and the permittivities, and pydefect 0.10.1 for the correction"}, "notes": ["Charges from +2 to −2 were calculated, in a supercell of 48 atoms whose images lie 10.2 Å apart. There, at one mean-value k-point, away from Γ, VASP relaxed 30 defect structures with PBEsol, and then, with r²SCAN, the best at each charge that the defect held. A relaxation stops, often at its first step in the second functional, once it is predicted to gain under 4 meV more in the first or 8 meV in the second, and that gain is counted. One that runs out of steps may have up to 50 meV left. The size correction (after Kumagai and Oba) uses a static permittivity of 12 to 21 by axis.", "At a charge of 0 or above, the vacancy's holes can bond the anions around it in many ways. So further starting structures brought those anions together, or moved one towards the empty site. The most promising new structures, if any, were also relaxed in r²SCAN, and count where it finds them clearly lower. A still lower one isn't ruled out.", "The remaining notes are on the crystal's structure and ground state.", "r²SCAN puts Cu's and Ag's filled d levels too high, so such a compound's gap is typically 0.6 to 1.1 eV too narrow, and can close."], "caution": "Some of these results are doubtful; see the notes after them.", "structure": {"cell": {"a": 8.117, "b": 3.914, "c": 8.478, "beta": 104.28}, "sites": [["Sr", "2e", 0.1881, 0.25, 0.2435], ["Cu", "2e", 0.0696, 0.25, 0.5795], ["In", "2e", 0.667, 0.25, 0.1561], ["S", "2e", 0.1117, 0.25, 0.8631], ["S", "2e", 0.56, 0.25, 0.8422], ["S", "2e", 0.7754, 0.25, 0.4702]], "relaxed_in": "r²SCAN", "starting_structure": "a calculated one from the Open Quantum Materials Database"}, "values": {"host_band_gap_eV": 1.67, "stable_charges": [0, -1, -2], "further_charges_may_be_stable": true, "transition_levels": [{"charges": "0/-1", "above_valence_band_eV": null, "below_conduction_band_eV": null}, {"charges": "-1/-2", "above_valence_band_eV": null, "below_conduction_band_eV": null}]}, "ground_state": {"method": "r²SCAN", "program": "our DFT code", "energy_above_hull_meV_per_atom": 48, "magnetic_order": "none"}, "notes_on_the_results": {"notes": ["VASP then ran HSE06 on three of the defect's structures and on the perfect cell, with the atoms held. Those are the states that were stable in r²SCAN or might become so, and the hybrid hasn't tested any other charge. The valence-band top is the perfect cell's highest level, moved by r²SCAN's step from its k-point to the true top, and the gap of 1.7 eV is HSE06's by our DFT code.", "A carrier that is widely spread in r²SCAN isn't shown to be localised in the hybrid. In so small a cell its exchange with itself and the size correction then make its level too deep, so that isn't settled. In our tests such acceptors came out 0.15 to 0.35 eV deeper than measured.", "As the Fermi level rises through the gap, the defect's charge goes from 0 to −1, then −2. (0/−1) isn't settled: at a charge of 0, a further hole may well be held like the one before it, but this method can't show by how much. (−1/−2) isn't settled, and came out 0.42 eV above the valence-band top and 1.24 eV below the conduction-band bottom. It isn't known whether the defect can turn positive.", "Counting from the valence-band top, the study from r²SCAN's energies, in the same gap, has (0/−1) not settled; (−1/−2) not settled. Not all of that study's levels are settled.", "At a charge of −2, its 7 nearest S (at first 3.05 to 3.13 Å away) move about 0.05 Å outwards, and its 3 nearest Cu (at first 3.22 to 3.46 Å away) move about 0.05 Å inwards. At a charge of −1, with one unpaired electron and 55% of the atoms' spin on three Cu and one S, its 7 nearest S (at first 3.05 to 3.13 Å away) move about 0.05 Å outwards, and its 3 nearest Cu (at first 3.22 to 3.46 Å away) move by up to 0.1 Å outwards and 0.2 Å inwards.", "At a charge of −1 the structure wasn't relaxed in the hybrid, and may spread the hole too far in so polar a crystal, so its level may be deeper."], "on_the_method": {"known_error": "This sort of defect wasn't checked systematically, but donors' levels deeper than 0.1 eV were 0.3 eV from measured ones on average, and anion vacancies' 0.5 eV."}}, "run_times": {"this_property": ["Our DFT code, r²SCAN single point (12 atoms, 36 k-points): 11 s on 4 vCPUs (Intel Xeon).", "Our DFT code, HSE06 single point with band energies (12 atoms, 70 k-points, bands at 1 k-point): 97 s on 16 vCPUs (AMD EPYC).", "Our DFT code, r²SCAN single point with band energies (12 atoms, 72 k-points, bands at 4 k-points): 20 s on 4 vCPUs (Intel Xeon).", "Our DFT code, r²SCAN DFPT Γ-point phonons, permittivity and Born charges with their ground state (12 atoms, 80 k-points, further k-points of its own for the field's response): 91 s on 16 vCPUs (Intel Xeon).", "pydefect, finite-size charge corrections, 30 runs: 2 to 4 s each on 4 vCPUs (Intel Xeon), summing to 71 s.", "Its runs, timed or not, include those on the perfect crystal, and the semilocal search for the defect's structures."]}}